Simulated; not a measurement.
{"formula": "Mg2Cu2Zn", "space_group": "C2/c", "property": "Bader charges", "method": {"name": "r²SCAN, with Bader's analysis of the density", "program": "our DFT code", "known_error": "In our tests on over 100 crystals, our DFT code's and VASP's mean charges of an element differed by 0.01 e in the median, and by about 0.3 e at most, in perchlorates, where our DFT code's match a calculation with all the electrons."}, "notes": ["A Bader charge is not an oxidation state: in a salt it's usually smaller, and in an alloy it also counts how the atoms share the space.", "Our own script averages the atoms' charges, and gives any maximum of the density on a bond between two like atoms of a non-metal or metalloid to those atoms.", "Electrons between the atoms, as in an electride, count as an atom's unless the density has a maximum there."], "structure": {"cell": {"a": 8.869, "b": 5.123, "c": 7.134, "beta": 104.65}, "sites": [["Mg", "8f", 0.1542, 0.1349, 0.1487], ["Cu", "8f", 0.129, 0.364, 0.4918], ["Zn", "4e", 0, 0.6834, 0.25]], "relaxed_in": "r²SCAN", "starting_structure": "a calculated one from the Alexandria database"}, "values": {"mean_charges_e": {"Mg": 1.55, "Cu": -1.2, "Zn": -0.7}, "mean_basin_volumes_Å3": {"Mg": 6.5, "Cu": 22.2, "Zn": 21.0}}, "ground_state": {"method": "r²SCAN", "program": "our DFT code", "energy_above_hull_meV_per_atom": 59, "magnetic_order": "none"}, "run_times": {"this_property": ["Our DFT code, r²SCAN single point with Bader charges (10 atoms, 576 k-points): 18 s on 16 vCPUs (AMD EPYC)."]}}